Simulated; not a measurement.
{"fragment": "Rh(CH2CHCHCH2)Cp", "formula": "RhC9H11", "covered_by": "O*, 14 in the cell, or 7.9 a nm²", "abbreviations": {"Cp": "cyclopentadienyl, C5H5"}, "face": "Rh(211)", "about": "Part of a network of reactions for the thermal atomic layer deposition of Rh on itself. The slab was cut from the crystal at rev-vdW-DF2's lattice (a = 3.811 Å), and is 8.4 Å thick, with its lowest 50% of atoms held. It has (111) terraces three atoms wide, between (100) steps. In rev-vdW-DF2's tests of this slab with Cl, CO and an adatom, a finer k-mesh than the energies' moved an energy of adsorption by up to 0.02 eV (1.3%), a wider cell (where the site was the same) by 0.006 eV (0.4%), and more held layers by 0.03 eV (1.7%), where the percentages are of those energies' mean size. The clean slab has no moment in rev-vdW-DF2, but r²SCAN+rVV10 has a magnetic state that is 2 meV an atom lower, which isn't used.", "method": "Plane-wave PAW DFT in our DFT code. rev-vdW-DF2 made the structures and vibrations, from starts that learned potentials proposed, and r²SCAN+rVV10, optB88-vdW and RPBE are single points on those structures. optB88-vdW is close kin to rev-vdW-DF2, so their agreement shows little. RPBE has no dispersion, so it binds large fragments too weakly, to the slab and to each other. A star marks what is adsorbed. Energies are electronic, with no zero-point energy unless they say so. PET-MAD ran with D3 dispersion. The slab is Rh120, with its lowest 60 atoms held, in a cell of 1.78 nm² by 27.5 Å, with a dipole correction. Its k-mesh is 2×2 shifted for structures and 2×2 shifted for energies, which are extrapolated from a Gaussian smearing of 0.2 eV. Each energy had a search for lower electronic states. rev-vdW-DF2's also tested for a magnet, and the other methods have spin only where it found one. In a bond or a structure the slab's atoms are marked (s) and the layer's (l), and z is from the slab's highest atom under the layer alone. Atoms count as bonded within 1.22 times the sum of their covalent radii plus 0.1 Å, and hollows of different stacking aren't told apart. Wavenumbers are with the slab held still, so by the reduced mass the stretch of a bond to one of its atoms is too low, by up to about half where that atom is much the lighter. The layer is held still too, so the stretch of a heavy atom's bond to one of its light atoms can be several times too low. The layer's copies are spectators, and whatever the equation names is added to them. Every structure has that same count, which stay whole on the slab but are arranged anew, and its energy is taken against the layer alone, as its own search arranged it, which needn't be the lowest way. What is added can squeeze the spectators into the rest of a small cell, which can cost more than on a wide face at this coverage. Only a metal atom that is added, bare or in a complex, may bond to spectators, and not if one of its ligands is their like. Any other bond to one counts as another species, and so as another step. Whether such a layer would form, or last at a process's temperature, isn't tested here.", "the_layer_alone_in_rev-vdW-DF2": {"copies_by_their_bonds": {"O to 3 Rh": 13, "O to 2 Rh": 1}}, "known_errors": ["Against 9 binding energies of H, O and small molecules on Ru, Rh and Ir, derived from measurements, the mean absolute error was 0.33 eV (29% of the mean size) in rev-vdW-DF2, 0.49 (43%) in r²SCAN+rVV10, 0.33 (29%) in optB88-vdW and 0.29 (25%) in RPBE. In rev-vdW-DF2, all of them were too strong. RPBE's error is mostly that of NH₃ and two alkanes, which it binds too weakly or not at all. In rev-vdW-DF2, 7 differences between them of over 0.2 eV (0.61 on average) were 25% off, and 100% had the right sign. So rev-vdW-DF2 missed our pass mark (0.2 eV and 25%, with differences under 50% off and 85% right in sign). Trends between faces are barely tested. No measured case had a halogen, a precursor or a large ligand, or was on Mo or a compound.", "In all 26 whole reactions that were checked against tabulated enthalpies (of metal halides, carbonyls and RuO₄), all four methods put the way from the gaseous precursor to the film too far uphill, by a mean 1.6 to 1.9 eV a molecule (47% to 57% of the mean size). Their spread doesn't show this error, and how it's shared among the steps is unknown.", "That check is of clean faces. Among spectators only two values were checked, water's binding among O on Ru and CO's barrier to burning among O on Rh (with 0.44 of a layer, against the measured 0.5), and the mean absolute error was 0.18 eV (20% of the mean size) in rev-vdW-DF2, 0.33 (37%) in r²SCAN+rVV10, 0.18 (21%) in optB88-vdW and 0.27 (30%) in RPBE. These are too few for a pass.", "A lower arrangement may exist. A fragment that is no step's reactant has seldom had such a start.", "Of 161 random states and tops on covered faces, a search twice as long from another seed found one lower by over 0.1 eV for 29 (18%), by 1.12 eV at most, and only a higher one for 25. It found one for 1 of the 2 that had none.", "In 14 random cases with no spin in the narrower cells, VASP's r²SCAN+rVV10 gave the saddles' heights over their two ends within 0.008 eV of this program's on average (1.0% of their mean size), and 0.04 eV at worst."], "search": "The learned potential PET-MAD relaxed 112 starts, and then 64 changes to the lowest. The starts brought the free molecule down onto the layer or into a hole in it, or took its poses from the clean face, so a lower form may lie behind a barrier. Some were set aside, as two spectators came within bonding distance (2 starts). Another learned potential relaxed the lowest again. DFT relaxed 5 of the proposed structures.", "reaction": "Rh(CH2CHCHCH2)Cp(g) → Rh(CH2CHCHCH2)(Cp)*", "its_energy_eV": {"covered": {"rev-vdW-DF2": -1.94, "r²SCAN+rVV10": -2.33, "optB88-vdW": -2.04, "RPBE": 0.75, "range": "3.08 eV, 175% of their mean size (0.39 eV without RPBE)", "signs": "differ, but only by RPBE's"}, "clean": {"rev-vdW-DF2": -3.84, "r²SCAN+rVV10": -4.38, "optB88-vdW": -3.79, "RPBE": -1.25}}, "rise_from_the_clean_face_eV": {"rev-vdW-DF2": 1.9, "r²SCAN+rVV10": 2.05, "optB88-vdW": 1.76, "RPBE": 2.0, "range": "0.29 eV, 15% of their mean size (0.29 eV without RPBE)", "signs": "agree"}, "entrance": "PET-MAD pressed the molecule through the layer onto the slab and lifted it off in several ways, and DFT relaxed only the highest point of the lowest one or two, with the height of its centre held and springs that keep its bonds from stretching far, which can raise it. A point whose layer then moved by over 0.8 Å is passed over, so the easiest way in may be lower. It lay 2.5 Å from the slab, and at -0.94 eV against the free molecule in rev-vdW-DF2. So no clear barrier over the gas was seen, but the potential may hide one further in. In rev-vdW-DF2 it takes 0.7 eV/Å to hold it there, so it's on a steep slope, and the top lies elsewhere. The layer moved by up to 0.4 Å in that relaxation, so a point further in may lie higher.", "in_rev-vdW-DF2": {"bonded": "Rh to 5 Rh; C to 1 Rh (×5)", "bonded_on_the_clean_face": "Rh to 5 Rh; C to 2 Rh; C to 1 Rh (×4)", "bonds_to_the_slab_Å": {"Rh1–Rh(s)": [2.59, 2.62, 2.64, 2.71, 2.78], "C2–Rh(s)": [2.14], "C5–Rh(s)": [2.22], "C7–Rh(s)": [2.15], "C12–Rh(s)": [2.21], "C14–Rh(s)": [2.28]}, "own_bonds_Å": {"C2–C5": 1.42, "C5–C7": 1.48, "Rh1–C9": 2.14, "C7–C9": 1.49, "C12–C14": 1.44, "C14–C16": 1.44, "Rh1–C18": 2.33, "C16–C18": 1.41, "Rh1–C20": 2.14, "C12–C20": 1.46, "C18–C20": 1.45}, "bader_charge_e": 0.33, "bader_charges_e": {"Rh1": 0.3, "C2": -0.09, "C5": -0.07, "C7": -0.08, "C9": -0.1, "C12": -0.08, "C14": -0.1, "C16": 0.01, "C18": -0.08, "C20": -0.09}, "work_function_eV": {"the_layer_alone": 5.82, "with_it": 5.17}, "wavenumbers_cm-1": "72 91 110 117 129 150 169 179 197 205 285 293 342 352 378 429 487 561 577 597 634 738 756 775 786 805 822 864 887 891 902 936 945 975 980 994 1030 1038 1061 1068 1084 1143 1221 1241 1297 1309 1316 1363 1376 1389 1393 1460 2923 2980 2996 3017 3026 3083 3101 3105 3117 3129 3144", "to_the_nearest_spectators_Å": ["H15–O(l) 2.62", "C12–O(l) 2.71", "H4–O(l) 2.74"], "structure_Å": "Rh1 0.00 0.00 0.63; C2 3.12 3.88 2.05; H3 3.55 4.72 2.62; H4 3.56 2.91 2.27; C5 1.80 4.00 1.55; H6 1.29 4.96 1.70; C7 0.91 2.91 1.09; H8 -0.13 3.25 1.04; C9 1.00 1.55 1.70; H10 0.47 1.57 2.66; H11 2.03 1.20 1.86; C12 -1.92 -1.44 2.19; H13 -2.97 -1.26 2.42; C14 -1.31 -2.74 2.06; H15 -1.85 -3.68 2.20; C16 0.09 -2.58 2.28; H17 0.82 -3.38 2.23; C18 0.37 -1.23 2.57; H19 1.33 -0.86 2.93; C20 -0.87 -0.48 2.53; H21 -1.09 0.43 3.07; Rh(s) -0.33 1.09 -1.71; Rh(s) 0.19 -1.53 -1.61; Rh(s) 2.10 0.23 -0.93; Rh(s) -2.40 0.81 -0.10; Rh(s) -1.93 -1.90 0.03; Rh(s) 3.32 4.38 -0.03; Rh(s) 1.53 2.82 -0.96; O(l) -0.62 -5.72 1.10; O(l) -3.84 -2.35 0.49; O(l) 4.87 0.87 0.99"}, "run_times": ["a search for a fragment's layers with the learned potential PET-MAD (160 atoms): 5,590 s on 16 vCPUs (Intel Xeon).", "anneals by molecular dynamics, and relaxations with a learned potential, and not DFT (134 atoms): 45 s on one shared H100.", "relaxations with a learned potential, and not DFT, 2 runs (134 to 155 atoms): 1 to 2 s each on one shared H100.", "rev-vdW-DF2 relaxation of a slab in our DFT code, 9 runs (134 to 155 atoms): 206 to 1,637 s each on 16 vCPUs (AMD EPYC, Intel Xeon).", "rev-vdW-DF2 single point on a slab in our DFT code, with a search for lower electronic states, 6 runs (134 to 155 atoms): 84 to 808 s each on 16 vCPUs (AMD EPYC, Intel Xeon).", "a search for a fragment's poses with the learned potential PET-MAD (141 atoms): 1,648 s on 16 vCPUs (AMD EPYC).", "a search for a fragment's poses among spectators with the learned potential PET-MAD (155 atoms): 2,344 s on 16 vCPUs (AMD EPYC).", "r²SCAN+rVV10 single point on a slab in our DFT code, with a search for lower electronic states, 4 runs (134 to 155 atoms): 576 to 945 s each on 16 vCPUs (Intel Xeon).", "optB88-vdW single point on a slab in our DFT code, with a search for lower electronic states, 4 runs (134 to 155 atoms): 98 to 192 s each on 16 vCPUs (AMD EPYC, Intel Xeon).", "RPBE single point on a slab in our DFT code, with a search for lower electronic states, 4 runs (134 to 155 atoms): 69 to 336 s each on 16 vCPUs (AMD EPYC, Intel Xeon).", "rev-vdW-DF2 force constants of an adsorbate by finite differences in our DFT code, 4 runs (155 atoms): 1,870 to 7,072 s each on 16 vCPUs (AMD EPYC, Intel Xeon).", "rev-vdW-DF2 relaxation with a molecule's height held in our DFT code, with the learned potential PET-MAD choosing the steps, 2 runs (155 atoms): 1,287 to 1,627 s each on 16 vCPUs (AMD EPYC, Intel Xeon).", "a run of our DFT code that needed more memory (155 atoms): 2,825 s on 16 vCPUs (Intel Xeon).", "rev-vdW-DF2 single point on a slab in our DFT code, with a search for lower electronic states (155 atoms): 373 s on 32 vCPUs (AMD EPYC)."]}